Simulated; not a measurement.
{"material": "amorphous Sr₀.₇P₀.₃O₀.₈₈N₀.₃₈ on GaN", "family": "amorphous insulators on GaN and silicon carbide", "design": {"channel": "GaN", "host": "Sr", "guest": "P", "share": 0.3, "nitrogen": 0.3}, "what": "one cell of amorphous Sr₀.₇P₀.₃O₀.₈₈N₀.₃₈", "formula": "Sr33N18O41P14", "method": "Quenched from the melt with the learned potential PET-MAD, which also gave the vibrations, and relaxed with its cell in r²SCAN (our DFT code). The gap with vibrations is from one snapshot, so its difference from the gap at rest is noisy. A gap is at Γ. It passes over one filled level for every 20 anions, and up to as many empty ones that are spread over fewer than ten atoms. The optical permittivity is from r²SCAN in VASP.", "check_against_measurements": {"summary": "Barriers for holes were compared with 18 photoemission values from three groups, mostly of simple oxides on GaN. A change of insulator within one group's values was 0.63 eV off, against 1.03 eV for predicting no change, but among the metal oxides alone it was hardly better than predicting no change. Barriers for electrons failed the same check (1.6 eV off, no better than no change), and oxynitrides, the interface's own dipole and the other properties are unchecked.", "properties": {"barrier for holes": {"bar": "missed, with an error in a change of 0.63 eV, where 0.5 was allowed and predicting no change gives 1.03", "least_change_taken_as_resolved": "0.65 eV"}}, "failed": {"barrier for electrons": "an error in a change of 1.63 eV, against a bar of 0.50 and 1.60 for predicting no change"}}, "known_limit": "Against 12 measured cases on GaN and SiC, ten of this method's conduction edges were within about 0.8 eV, as often high as low. MgO's was about 3 eV too low, and that of an oxide of Al and Ti 1.5 eV too high. So a change in the barrier for electrons between insulators was no better than predicting none.", "caveats": ["By our own rule, a cell is partly crystallised if its cations' strongest Bragg peak is over half a perfect crystal's. Glassy ones have 0.15 to 0.4 of it, and some lie between.", "The hybrid's gaps of these glasses can miss those of real films by about 2 eV either way. Silica's is 9.9 eV against a measured 8.9 (Afanas'ev and Stesmans, 2000), and MgO's barriers on GaN are 2.3 eV for holes and 0.1 for electrons, against a measured 1.2 and 2.8 (Supardan and colleagues, 2019)."], "quench_ps": 13.8, "partly_crystallised": false, "density_g_cm3": 3.741, "optical_permittivity_zz": 3.087, "gap_ev": {"r2scan": 2.392, "hse06": 3.248, "dielectric_dependent_pbe0": 4.541, "dielectric_dependent_pbe0_with_vibrations": 4.517}, "cations": {"P": {"anions_around": 3.857, "median_bond_angstrom": 1.582}, "Sr": {"anions_around": 5.909, "median_bond_angstrom": 2.586}}, "largest_force_left_ev_angstrom": 0.043, "structure_from_learned_potential": {"lattice_angstrom": [[12.373, 0.0, 0.0], [0.0, 12.373, 0.0], [0.0, 0.0, 12.373]], "sites_fractional": [["Sr", 0.7643, 0.7175, 0.9432], ["Sr", 0.1018, 0.7936, 0.9345], ["P", 0.9393, 0.9508, 0.0461], ["Sr", 0.4325, 0.2776, 0.8116], ["N", 0.298, 0.8032, 0.0384], ["Sr", 0.6006, 0.9643, 0.4422], ["Sr", 0.7061, 0.1851, 0.7129], ["Sr", 0.0114, 0.6061, 0.4154], ["N", 0.6271, 0.9822, 0.7316], ["O", 0.1599, 0.5852, 0.3048], ["O", 0.9267, 0.6987, 0.2535], ["Sr", 0.276, 0.4712, 0.3945], ["N", 0.9874, 0.598, 0.6309], ["Sr", 0.2597, 0.071, 0.7143], ["N", 0.7381, 0.2275, 0.32], ["O", 0.0615, 0.8406, 0.2991], ["O", 0.4256, 0.6624, 0.9418], ["O", 0.0778, 0.7419, 0.1251], ["O", 0.9588, 0.4774, 0.0864], ["Sr", 0.2817, 0.7734, 0.62], ["Sr", 0.7996, 0.5565, 0.1869], ["P", 0.0396, 0.7161, 0.629], ["N", 0.655, 0.6898, 0.1509], ["N", 0.9161, 0.8828, 0.1573], ["O", 0.9977, 0.2432, 0.5906], ["Sr", 0.7156, 0.0307, 0.9281], ["Sr", 0.4641, 0.8664, 0.9512], ["Sr", 0.7685, 0.0316, 0.2231], ["O", 0.1797, 0.4313, 0.5883], ["P", 0.6905, 0.2752, 0.2147], ["P", 0.4581, 0.5296, 0.5416], ["N", 0.4943, 0.0741, 0.8855], ["N", 0.6685, 0.3962, 0.1903], ["N", 0.9769, 0.4238, 0.8819], ["N", 0.3878, 0.4242, 0.5706], ["O", 0.2781, 0.3841, 0.1992], ["P", 0.9962, 0.7898, 0.2042], ["O", 0.2732, 0.9294, 0.3403], ["O", 0.2242, 0.6218, 0.9549], ["Sr", 0.1423, 0.0332, 0.2208], ["P", 0.6463, 0.3975, 0.647], ["O", 0.061, 0.9758, 0.0358], ["O", 0.4678, 0.113, 0.68], ["O", 0.3368, 0.6114, 0.1208], ["P", 0.6455, 0.8168, 0.1558], ["P", 0.3202, 0.2736, 0.2417], ["O", 0.0853, 0.0655, 0.6214], ["Sr", 0.473, 0.1679, 0.0681], ["O", 0.4199, 0.9256, 0.7508], ["N", 0.1122, 0.7537, 0.7297], ["P", 0.2831, 0.3852, 0.6456], ["O", 0.0406, 0.1767, 0.7804], ["O", 0.1201, 0.7299, 0.5227], ["O", 0.4174, 0.0494, 0.4246], ["O", 0.2672, 0.9658, 0.5382], ["Sr", 0.6824, 0.3596, 0.9553], ["Sr", 0.2475, 0.7532, 0.2418], ["O", 0.2787, 0.1775, 0.1748], ["Sr", 0.801, 0.9206, 0.635], ["O", 0.0473, 0.0966, 0.3706], ["N", 0.8764, 0.0949, 0.6631], ["Sr", 0.1541, 0.2082, 0.4898], ["Sr", 0.5878, 0.6925, 0.3634], ["Sr", 0.1451, 0.5254, 0.1226], ["O", 0.9707, 0.6269, 0.9428], ["Sr", 0.9531, 0.2268, 0.9404], ["P", 0.9937, 0.1407, 0.6703], ["N", 0.6429, 0.8745, 0.2708], ["Sr", 0.0698, 0.9288, 0.4791], ["Sr", 0.7756, 0.6265, 0.6124], ["O", 0.8768, 0.059, 0.0566], ["O", 0.77, 0.595, 0.3949], ["Sr", 0.9531, 0.4063, 0.6817], ["O", 0.6579, 0.6844, 0.7801], ["P", 0.5082, 0.025, 0.7649], ["P", 0.3452, 0.95, 0.4398], ["O", 0.4254, 0.6298, 0.6156], ["P", 0.3219, 0.6802, 0.0134], ["N", 0.6443, 0.8885, 0.0505], ["Sr", 0.4379, 0.2282, 0.5117], ["O", 0.2867, 0.2678, 0.3626], ["N", 0.6007, 0.3783, 0.7639], ["O", 0.6735, 0.793, 0.5217], ["Sr", 0.8772, 0.1561, 0.4514], ["O", 0.944, 0.7978, 0.5857], ["O", 0.4449, 0.2775, 0.2374], ["Sr", 0.8138, 0.802, 0.3811], ["O", 0.4174, 0.85, 0.4654], ["O", 0.2978, 0.4396, 0.7594], ["O", 0.7963, 0.9865, 0.4343], ["N", 0.2866, 0.2567, 0.6492], ["Sr", 0.4695, 0.4595, 0.1373], ["O", 0.4853, 0.3409, 0.9889], ["N", 0.4677, 0.5457, 0.4163], ["P", 0.9297, 0.5083, 0.9649], ["O", 0.6652, 0.1913, 0.1242], ["O", 0.898, 0.8886, 0.9457], ["Sr", 0.128, 0.5517, 0.798], ["O", 0.6063, 0.3055, 0.5652], ["O", 0.7736, 0.2102, 0.8886], ["N", 0.7678, 0.4203, 0.6188], ["Sr", 0.5045, 0.5549, 0.7984], ["O", 0.582, 0.5106, 0.5924], ["Sr", 0.6801, 0.4223, 0.4137], ["Sr", 0.5539, 0.7953, 0.667], ["O", 0.8015, 0.5216, 0.9725]]}, "structure_after_r2scan": {"lattice_angstrom": [[12.337, -0.035, -0.091], [-0.035, 12.497, -0.239], [-0.091, -0.239, 12.195]], "sites_fractional": [["Sr", 0.7643, 0.7234, 0.9556], ["Sr", 0.1031, 0.7891, 0.9354], ["P", 0.9313, 0.9499, 0.0333], ["Sr", 0.4401, 0.2784, 0.8098], ["N", 0.2946, 0.8055, 0.0399], ["Sr", 0.6088, 0.9613, 0.4649], ["Sr", 0.7122, 0.1749, 0.7081], ["Sr", 0.0048, 0.6015, 0.4046], ["N", 0.6333, 0.9794, 0.7513], ["O", 0.1619, 0.5876, 0.3012], ["O", 0.9214, 0.7108, 0.2569], ["Sr", 0.2729, 0.4749, 0.3966], ["N", 0.99, 0.5985, 0.6194], ["Sr", 0.2679, 0.0709, 0.7139], ["N", 0.7415, 0.227, 0.3152], ["O", 0.0506, 0.8648, 0.2803], ["O", 0.4219, 0.6751, 0.9281], ["O", 0.0745, 0.7339, 0.1255], ["O", 0.9606, 0.4963, 0.0894], ["Sr", 0.2841, 0.7719, 0.6152], ["Sr", 0.7945, 0.5623, 0.1881], ["P", 0.0401, 0.7174, 0.622], ["N", 0.6388, 0.6821, 0.1487], ["N", 0.9018, 0.861, 0.1233], ["O", 0.9914, 0.2382, 0.608], ["Sr", 0.6995, 0.0451, 0.9497], ["Sr", 0.4581, 0.875, 0.9565], ["Sr", 0.7535, 0.0198, 0.2233], ["O", 0.1824, 0.4225, 0.5889], ["P", 0.6942, 0.2714, 0.2084], ["P", 0.4642, 0.5229, 0.5377], ["N", 0.4871, 0.0801, 0.8893], ["N", 0.6761, 0.3911, 0.183], ["N", 0.977, 0.4252, 0.8851], ["N", 0.3902, 0.422, 0.567], ["O", 0.2819, 0.3882, 0.2011], ["P", 0.9884, 0.7924, 0.1934], ["O", 0.2677, 0.9368, 0.3357], ["O", 0.224, 0.6242, 0.9487], ["Sr", 0.1389, 0.0419, 0.2178], ["P", 0.6508, 0.3908, 0.644], ["O", 0.0543, 0.9698, 0.028], ["O", 0.4847, 0.1091, 0.6782], ["O", 0.3441, 0.6164, 0.112], ["P", 0.6337, 0.8084, 0.1625], ["P", 0.3181, 0.2785, 0.2438], ["O", 0.094, 0.0695, 0.621], ["Sr", 0.4626, 0.1813, 0.0677], ["O", 0.4231, 0.9285, 0.7486], ["N", 0.1137, 0.7553, 0.726], ["P", 0.2903, 0.383, 0.6453], ["O", 0.0407, 0.1608, 0.7928], ["O", 0.1158, 0.7338, 0.5136], ["O", 0.4239, 0.0385, 0.4301], ["O", 0.271, 0.958, 0.5389], ["Sr", 0.6847, 0.3637, 0.9553], ["Sr", 0.244, 0.757, 0.2406], ["O", 0.2774, 0.1848, 0.1683], ["Sr", 0.8298, 0.903, 0.7153], ["O", 0.0477, 0.1034, 0.3738], ["N", 0.8828, 0.075, 0.6596], ["Sr", 0.1482, 0.2202, 0.4989], ["Sr", 0.5802, 0.6941, 0.3747], ["Sr", 0.1526, 0.5256, 0.1145], ["O", 0.9665, 0.631, 0.9335], ["Sr", 0.9507, 0.2304, 0.9459], ["P", 0.9958, 0.1315, 0.6764], ["N", 0.6355, 0.8637, 0.2819], ["Sr", 0.0688, 0.9344, 0.4757], ["Sr", 0.7777, 0.6233, 0.6115], ["O", 0.8761, 0.0576, 0.0648], ["O", 0.7731, 0.5931, 0.3957], ["Sr", 0.9512, 0.4104, 0.6816], ["O", 0.669, 0.6861, 0.7832], ["P", 0.5124, 0.0256, 0.7692], ["P", 0.3449, 0.9443, 0.4362], ["O", 0.4316, 0.6278, 0.6078], ["P", 0.3229, 0.685, 0.0075], ["N", 0.6379, 0.884, 0.0607], ["Sr", 0.4391, 0.2264, 0.4995], ["O", 0.2758, 0.2711, 0.3622], ["N", 0.6067, 0.3764, 0.7624], ["O", 0.6745, 0.791, 0.533], ["Sr", 0.8748, 0.1533, 0.4516], ["O", 0.9415, 0.7974, 0.5865], ["O", 0.4433, 0.2793, 0.2498], ["Sr", 0.8182, 0.8059, 0.4033], ["O", 0.4083, 0.838, 0.4491], ["O", 0.3056, 0.4419, 0.7599], ["O", 0.7912, 0.9913, 0.4136], ["N", 0.296, 0.2557, 0.6486], ["Sr", 0.4756, 0.4695, 0.1499], ["O", 0.4863, 0.3509, 0.9916], ["N", 0.4756, 0.5304, 0.4099], ["P", 0.9291, 0.5156, 0.9648], ["O", 0.659, 0.1853, 0.1182], ["O", 0.8822, 0.9076, 0.9205], ["Sr", 0.1303, 0.5531, 0.7887], ["O", 0.6086, 0.2994, 0.5597], ["O", 0.7733, 0.2089, 0.8877], ["N", 0.7706, 0.417, 0.6129], ["Sr", 0.5108, 0.5541, 0.7991], ["O", 0.5853, 0.5053, 0.5937], ["Sr", 0.6802, 0.4207, 0.4089], ["Sr", 0.56, 0.7933, 0.6803], ["O", 0.8006, 0.5261, 0.9731]]}, "run_times": ["r²SCAN and HSE06 on the channel's crystal in our DFT code (4 atoms): 11 s on 16 vCPUs (Intel Xeon).", "melt, quench and vibrations of the glass with PET-MAD, 6 runs (106 atoms): 1,829 to 1,896 s each on 4 vCPUs (AMD EPYC).", "r²SCAN relaxation of the glass in our DFT code, 6 runs (106 atoms): 182 to 665 s each on 16 vCPUs (AMD EPYC, Intel Xeon).", "levels of the glass in our DFT code, once with HSE06 and twice with dielectric-dependent PBE0, 6 runs (106 atoms): 211 to 409 s each on 16 vCPUs (AMD EPYC, Intel Xeon).", "melt and quench of the insulator on the channel with PET-MAD, 10 runs (289 atoms): 695 to 4,413 s each on 16 vCPUs (AMD EPYC, Intel Xeon).", "r²SCAN relaxation of the stack in our DFT code, 10 runs (379 atoms): 596 to 2,783 s each on 16 vCPUs (AMD EPYC, Intel Xeon)."]}